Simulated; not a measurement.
{"formula": "Hf4ZrMnSb2", "space_group": "I4/mcm", "property": "magnetic ground state among collinear orders", "method": {"name": "r²SCAN", "program": "dft", "known_error": "On metals of V to Ni other than oxides and halides in our tests, it told rightly whether a magnet has a net moment or is an antiferromagnet in 82 of 96, made strong magnets' net moments 14% too large on average, and gave moments to 13 of 22 that have no magnetic order. Its competing phases and elements may have used any of our builds. Put on one zero, their energies agreed within 0.13 meV per atom in nine of ten, but about one magnetic run in fifty ended in another state."}, "notes": ["The moments are spins alone, and a site's is that within a sphere whose radius is about 0.4 of its atom's shortest bond.", "The values with spin–orbit coupling rest on a further run, with no atom moved and the spins started along c. All the others leave it out.", "The polarisation is averaged over about 0.1 eV.", "Moments that are too large can reverse the polarisation's sign, as they do in iron.", "In our tests r²SCAN made most magnetic metals' net moments too large, a few by over half. A weak moment can be several times too large, and even a large one may not be real."], "caution": "Some of these results are doubtful; see the notes after them.", "structure": {"cell": {"a": 10.998, "c": 5.511}, "sites": [["Hf", "16k", 0.0724, 0.2042, 0], ["Zr", "4b", 0, 0.5, 0.25], ["Mn", "4a", 0, 0, 0.25], ["Sb", "8h", 0.1645, 0.6645, 0]], "relaxed_in": "r²SCAN", "starting_structure": "a calculated one, made by putting other elements into a structure from the Materials Project or the Crystallography Open Database and relaxing it with the learned potential PET-OMat"}, "values": {"magnetic_order": "ferromagnetic", "kind_of_order_is_decided_in_this_method": true, "net_moment_μB_per_formula_unit": 1.76, "magnetisation_T": 0.12, "site_moments_μB": {"Hf": -0.15, "Zr": 0.15, "Mn": 2.58}, "spin_polarisation_at_fermi_level_percent": 24, "with_spin_orbit": {"sizes_of_spin_moments_μB": {"Mn": 2.6}, "net_spin_moment_μB_per_formula_unit": 1.77}, "without_it_on_the_same_k_points": {"sizes_of_spin_moments_μB": {"Mn": 2.6}, "net_spin_moment_μB_per_formula_unit": 1.78}, "list_of_orders": [{"order": "parallel spins", "energy_meV_per_magnetic_atom": 0}, {"order": "spins opposed in none of the Mn–Mn pairs at 2.76 Å and all at 7.78 Å", "energy_meV_per_magnetic_atom": 8.9}, {"order": "spins opposed in none of the Mn–Mn pairs at 2.76 Å and 3/4 at 7.78 Å", "energy_meV_per_magnetic_atom": 10.8}, {"order": "spins opposed in none of the Mn–Mn pairs at 2.76 Å and half at 7.78 Å", "energy_meV_per_magnetic_atom": 17.6}, {"order": "spins opposed in all of the Mn–Mn pairs at 2.76 Å and none at 7.78 Å", "energy_meV_per_magnetic_atom": 74}]}, "ground_state": {"method": "r²SCAN", "program": "dft", "energy_above_hull_meV_per_atom": 11}, "notes_on_the_results": {"notes": ["By their coarse meshes of k-points, the list's energies can be several meV off.", "This is the lowest state found from 14 collinear starts. The list's distances and energies, per Mn, are from rougher runs with fewer k-points, on the structure relaxed from parallel spins. With the two compared states relaxed and with the full k-points, the best other state lies 8.3 meV per Mn higher. The list leaves out further states, from +75 up."]}}